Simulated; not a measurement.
{"material": "amorphous SiO₂/largely crystalline HfO₂ with an oxide layer of 75% Ta and 25% Mg", "family": "dipole layers between amorphous silica and largely crystalline hafnia", "design": {"dopant": "Mg", "codopant": "Ta", "share": 75}, "added_cations_1e14_per_cm2": {"Mg": 1.81, "Ta": 5.44}, "method": "Learned potentials made this structure. NEP89 quenched the two films, and PET-MAD relaxed them, and then, with every mass set to 25 u, melted the middle of the stack at 5000 K, held it at 3200 K for 4.5 ps, cooled it to 1400 K in 9 ps and then to 100 K, and relaxed it. r²SCAN at 500 eV (PAW, Γ point, dipole correction) then relaxed it for up to 12 steps, towards 0.12 eV/Å. Atoms tagged 0 stayed where the potentials put them, and those tagged 2 moved as one body. The undoped stacks' and crystalline oxides' values were calculated beforehand in the DFT code, with the same PAW files. A threshold shift is the vacuum step of a blank, which is the same stack with a layer of HfO₂, less this stack's.", "check_against_measurements": "This method missed its check: for six elements, differences between mean shifts were 0.32 V off, where 0.25 was allowed and predicting no change gives 0.44. That supports a large change's direction, and not its size. The other quantities are unchecked.", "limits": "There is no silicon channel, gate metal or fixed charge, and the layer was put at the interface by hand. The potentials have no explicit long-range electrostatics. PET-MAD's energies favour large dipoles more than r²SCAN's do, so it probably exaggerates differences between layers. The slab's free faces can set its gap. The melt's height is fixed by an assumed volume for each oxide, which the added thickness mostly repeats.", "note": "This is one small glass. Its step scatters from glass to glass by 0.6 to 1.2 V, depending on the layer, so only the mean of many is a prediction. A state's shares are as the DFT code divides it among the atoms, and another division would give other shares.", "zero_of_the_shifts": "The blank only adds HfO₂ to HfO₂, which should shift nothing, yet its vacuum step lies 0.26 ± 0.05 V from that of the stack with no layer, for an unknown cause. So the zero of these shifts is unsure by about that much, and those from the blank were mostly more negative than the measured ones. This layer's mean shift is negative from the blank and positive from the stack with no layer, so the calculation doesn't show which way it moves a threshold.", "threshold_shift_of_all_cells_V": {"mean": -0.148, "standard_error": 0.067, "cells": 127, "mean_from_the_stack_with_no_layer": 0.116}, "r2SCAN": {"vacuum_step_hafnia_less_silica_eV": -1.298, "slab_gap_eV": 3.772, "highest_filled_state_shares": {"O": 0.95, "Si": 0.0, "Hf": 0.05, "Mg": 0.0, "Ta": 0.0}, "lowest_empty_state_shares": {"O": 0.33, "Si": 0.01, "Hf": 0.05, "Mg": 0.0, "Ta": 0.61}, "threshold_shift_V": 0.153, "largest_force_left_eV_per_angstrom": 0.118, "dopants": {"Mg": {"effective_coordination_number": 4.68, "oxygen_bond_angstrom": 2.025, "share_of_its_oxygens_on_Si": 0.7, "share_of_its_oxygens_on_Hf": 0.3}, "Ta": {"effective_coordination_number": 4.85, "oxygen_bond_angstrom": 1.927, "share_of_its_oxygens_on_Si": 0.43, "share_of_its_oxygens_on_Hf": 0.46}}, "Si_O_Si_bridges": 40, "oxygens_on_one_Si": 16, "O_O_bonds": 0}, "structure_from_the_learned_potentials": {"cell_angstrom": [10.5, 10.5, 29.0], "elements": "O O O O O O O O O Si O O Si Si O Si Si Si O O O O O O O Si O O O O O Si O O O O O O O O O O Si Si Si O Si O O O Si O O O Si Si O O Si Si Si O Si O Si Si O O Si O Si Si O Hf O O Hf Hf Hf O O Hf Hf O O O O Hf O O O O Hf Hf Hf Hf Hf O O O O Hf Hf O O O Hf O Hf O O O Hf Hf O O Hf O O Hf O Hf O O O Hf Hf O O O O O O Hf O O O O O O O O O O O O O Mg O Ta Ta Ta Ta O Mg O O O O O O Ta O O O Ta O O O", "tags": "0110111011010100010100100010011100100001110011011111110100010000010011112111221212211112112211111122211222221222112122222212122111112212221211111111111111111111111111111", "positions_angstrom": [[2.528, 2.356, 7.585], [1.866, 7.646, 10.703], [9.764, 0.211, 10.718], [9.384, 2.866, 5.312], [6.179, 0.464, 14.308], [8.313, 4.13, 11.568], [7.578, 2.217, 15.731], [5.701, 1.542, 7.97], [4.073, 2.188, 9.914], [0.348, 7.537, 11.295], [9.777, 0.232, 5.581], [10.289, 6.049, 11.647], [1.121, 2.605, 8.359], [7.013, 3.199, 11.79], [4.651, 5.591, 5.042], [5.046, 5.304, 8.196], [5.757, 1.38, 6.357], [10.158, 9.724, 9.538], [10.267, 6.33, 7.397], [5.38, 6.287, 19.063], [6.161, 8.542, 7.699], [0.676, 4.146, 8.202], [9.89, 8.209, 10.186], [8.3, 8.687, 6.03], [2.06, 7.514, 8.183], [2.782, 2.344, 5.966], [3.015, 3.964, 11.623], [6.246, 7.569, 5.256], [6.214, 5.723, 7.164], [1.304, 9.799, 9.275], [3.864, 8.998, 9.254], [8.848, 5.548, 11.063], [2.756, 3.814, 5.278], [6.211, 10.37, 5.883], [6.648, 2.278, 10.488], [10.495, 1.789, 7.517], [9.468, 9.701, 8.036], [2.093, 6.323, 5.873], [4.251, 1.66, 5.744], [2.582, 1.321, 11.754], [1.422, 2.488, 9.927], [6.168, 8.423, 10.322], [6.706, 8.83, 6.202], [8.045, 3.649, 5.898], [2.308, 8.534, 9.39], [2.067, 3.272, 15.539], [3.29, 5.213, 5.861], [6.739, 8.541, 12.829], [3.383, 1.119, 14.225], [4.812, 6.612, 9.098], [2.788, 2.563, 10.792], [5.596, 4.063, 9.035], [9.124, 7.15, 17.507], [7.726, 6.623, 11.424], [1.117, 7.121, 6.911], [5.245, 7.811, 16.747], [1.428, 1.684, 5.317], [7.371, 4.934, 5.07], [9.78, 4.975, 8.164], [7.495, 1.424, 14.315], [6.162, 5.963, 5.559], [6.855, 2.518, 5.922], [9.676, 9.382, 6.465], [8.59, 4.231, 7.338], [10.389, 1.69, 5.885], [5.26, 8.181, 9.013], [3.717, 4.89, 7.391], [0.492, 8.458, 6.22], [2.506, 0.448, 13.052], [9.061, 5.406, 9.498], [5.528, 2.466, 9.307], [6.419, 7.516, 11.628], [3.575, 9.044, 23.958], [2.806, 5.097, 16.268], [0.171, 4.865, 20.249], [5.437, 0.965, 16.967], [1.826, 2.644, 23.528], [1.827, 7.893, 23.525], [0.002, 6.111, 18.616], [7.078, 6.603, 23.894], [6.593, 6.964, 16.721], [3.575, 5.229, 22.427], [5.326, 7.892, 23.526], [0.329, 1.375, 16.737], [0.126, 10.155, 20.388], [7.08, 4.594, 20.216], [7.743, 9.833, 16.35], [0.08, 10.479, 22.427], [2.402, 1.831, 18.868], [6.339, 4.158, 17.59], [0.074, 3.794, 23.951], [5.325, 9.359, 22.138], [1.885, 3.725, 19.306], [4.035, 0.688, 18.534], [5.064, 4.313, 19.411], [1.726, 8.392, 20.132], [8.886, 3.513, 19.947], [8.034, 2.083, 18.746], [0.077, 6.605, 23.894], [3.578, 1.354, 23.9], [1.827, 4.108, 22.136], [7.27, 6.024, 18.308], [5.328, 8.324, 20.054], [8.829, 9.363, 22.134], [1.829, 1.381, 21.946], [8.83, 6.634, 21.94], [8.826, 2.642, 23.521], [0.077, 9.046, 23.952], [0.525, 0.742, 18.666], [7.074, 3.792, 23.947], [5.323, 1.38, 21.94], [7.078, 1.353, 23.891], [8.758, 9.036, 19.981], [2.311, 8.495, 16.87], [5.326, 6.631, 21.942], [8.686, 8.075, 14.816], [5.325, 2.642, 23.521], [8.826, 4.111, 22.133], [8.832, 1.383, 21.938], [0.076, 5.228, 22.426], [1.829, 6.63, 21.942], [7.077, 10.476, 22.425], [0.108, 2.473, 19.564], [3.576, 3.795, 23.954], [8.567, 0.197, 13.976], [7.076, 5.228, 22.426], [3.576, 10.477, 22.431], [10.338, 7.598, 20.021], [3.51, 7.702, 20.348], [1.984, 9.717, 18.572], [3.599, 4.212, 17.883], [4.055, 10.192, 20.217], [1.829, 9.357, 22.134], [8.828, 7.895, 23.522], [5.265, 2.274, 19.042], [3.576, 6.603, 23.898], [0.077, 1.353, 23.898], [5.324, 4.109, 22.131], [1.64, 6.795, 15.458], [7.077, 9.044, 23.951], [8.914, 4.77, 18.389], [3.354, 4.624, 20.361], [7.428, 7.583, 19.575], [7.008, 9.929, 20.348], [2.931, 0.41, 16.642], [5.682, 3.996, 12.288], [1.679, 7.218, 18.314], [4.549, 0.06, 15.364], [1.006, 0.726, 13.808], [7.178, 9.211, 14.525], [4.158, 5.087, 12.708], [9.272, 8.766, 16.535], [1.751, 1.48, 15.539], [0.549, 9.158, 16.078], [9.988, 10.395, 12.609], [3.042, 8.917, 15.036], [2.738, 6.515, 12.952], [1.17, 4.722, 17.697], [5.496, 8.747, 15.41], [4.856, 8.871, 17.987], [2.68, 9.414, 12.683], [1.986, 7.903, 13.827], [7.537, 2.357, 13.044], [3.88, 6.937, 16.635], [0.323, 8.339, 12.766], [6.699, 2.309, 17.474], [9.458, 9.834, 18.236], [5.172, 6.587, 12.082], [4.005, 4.856, 14.537]]}, "structure_after_r2SCAN": {"cell_angstrom": [10.5, 10.5, 29.0], "elements": "O O O O O O O O O Si O O Si Si O Si Si Si O O O O O O O Si O O O O O Si O O O O O O O O O O Si Si Si O Si O O O Si O O O Si Si O O Si Si Si O Si O Si Si O O Si O Si Si O Hf O O Hf Hf Hf O O Hf Hf O O O O Hf O O O O Hf Hf Hf Hf Hf O O O O Hf Hf O O O Hf O Hf O O O Hf Hf O O Hf O O Hf O Hf O O O Hf Hf O O O O O O Hf O O O O O O O O O O O O O Mg O Ta Ta Ta Ta O Mg O O O O O O Ta O O O Ta O O O", "tags": "0110111011010100010100100010011100100001110011011111110100010000010011112111221212211112112211111122211222221222112122222212122111112212221211111111111111111111111111111", "positions_angstrom": [[2.528, 2.356, 7.585], [1.898, 7.556, 10.685], [9.763, 0.113, 10.748], [9.384, 2.866, 5.312], [6.314, 0.148, 14.343], [8.413, 3.974, 11.656], [7.719, 1.905, 15.711], [5.701, 1.542, 7.97], [4.126, 2.052, 9.964], [0.386, 7.43, 11.279], [9.777, 0.232, 5.581], [10.314, 5.943, 11.635], [1.121, 2.605, 8.359], [7.092, 3.047, 11.806], [4.651, 5.591, 5.042], [5.046, 5.304, 8.196], [5.757, 1.38, 6.357], [10.161, 9.657, 9.545], [10.267, 6.33, 7.397], [5.638, 5.855, 19.087], [6.161, 8.542, 7.699], [0.676, 4.146, 8.202], [9.925, 8.123, 10.176], [8.3, 8.687, 6.03], [2.06, 7.514, 8.183], [2.782, 2.344, 5.966], [3.059, 3.752, 11.688], [6.246, 7.569, 5.256], [6.214, 5.723, 7.164], [1.31, 9.753, 9.309], [3.883, 8.985, 9.277], [8.876, 5.404, 11.091], [2.756, 3.814, 5.278], [6.211, 10.37, 5.883], [6.719, 2.243, 10.436], [10.495, 1.789, 7.517], [9.468, 9.701, 8.036], [2.093, 6.323, 5.873], [4.251, 1.66, 5.744], [2.577, 1.113, 11.752], [1.458, 2.422, 9.921], [6.183, 8.33, 10.364], [6.706, 8.83, 6.202], [8.045, 3.649, 5.898], [2.33, 8.498, 9.408], [2.269, 2.903, 15.635], [3.29, 5.213, 5.861], [6.819, 8.303, 12.874], [3.538, 0.799, 14.211], [4.805, 6.608, 9.091], [2.81, 2.383, 10.814], [5.538, 4.045, 9.057], [9.373, 6.71, 17.464], [7.704, 6.436, 11.392], [1.117, 7.121, 6.911], [5.478, 7.437, 16.776], [1.428, 1.684, 5.317], [7.371, 4.934, 5.07], [9.78, 4.975, 8.164], [7.587, 1.147, 14.282], [6.162, 5.963, 5.559], [6.855, 2.518, 5.922], [9.676, 9.382, 6.465], [8.59, 4.231, 7.338], [10.389, 1.69, 5.885], [5.281, 8.167, 9.032], [3.717, 4.89, 7.391], [0.492, 8.458, 6.22], [2.61, 0.201, 13.038], [9.056, 5.287, 9.521], [5.541, 2.442, 9.317], [6.421, 7.353, 11.632], [3.824, 8.535, 23.995], [2.98, 4.746, 16.337], [0.415, 4.425, 20.281], [5.659, 0.523, 16.994], [2.075, 2.135, 23.565], [2.076, 7.384, 23.563], [0.22, 5.702, 18.665], [7.327, 6.094, 23.932], [6.81, 6.563, 16.728], [3.824, 4.72, 22.465], [5.575, 7.383, 23.564], [0.534, 0.944, 16.794], [0.384, 9.708, 20.414], [7.314, 4.119, 20.253], [7.985, 9.449, 16.397], [0.329, 9.97, 22.464], [2.64, 1.407, 18.885], [6.571, 3.73, 17.621], [0.323, 3.285, 23.989], [5.574, 8.85, 22.176], [2.108, 3.297, 19.345], [4.267, 0.238, 18.563], [5.293, 3.882, 19.428], [2.008, 7.972, 20.14], [9.114, 3.073, 19.962], [8.282, 1.65, 18.737], [0.326, 6.096, 23.931], [3.827, 0.845, 23.938], [2.076, 3.599, 22.173], [7.504, 5.588, 18.288], [5.58, 7.848, 20.087], [9.078, 8.854, 22.172], [2.078, 0.872, 21.983], [9.079, 6.125, 21.977], [9.075, 2.133, 23.558], [0.326, 8.537, 23.989], [0.773, 0.312, 18.709], [7.322, 3.284, 23.984], [5.572, 0.871, 21.977], [7.326, 0.844, 23.928], [9.018, 8.577, 20.01], [2.508, 8.084, 16.854], [5.575, 6.122, 21.98], [8.865, 7.745, 14.786], [5.574, 2.134, 23.558], [9.075, 3.602, 22.17], [9.081, 0.874, 21.976], [0.325, 4.719, 22.463], [2.078, 6.121, 21.98], [7.326, 9.967, 22.462], [0.347, 2.039, 19.604], [3.825, 3.286, 23.991], [8.689, -0.056, 13.974], [7.324, 4.719, 22.463], [3.825, 9.968, 22.469], [10.61, 7.161, 20.078], [3.763, 7.226, 20.369], [2.243, 9.301, 18.568], [3.83, 3.833, 17.904], [4.256, 9.725, 20.256], [2.078, 8.848, 22.171], [9.077, 7.386, 23.56], [5.492, 1.842, 19.062], [3.825, 6.094, 23.935], [0.326, 0.844, 23.935], [5.573, 3.6, 22.169], [1.827, 6.452, 15.493], [7.326, 8.535, 23.988], [9.154, 4.356, 18.434], [3.599, 4.156, 20.396], [7.719, 7.106, 19.592], [7.26, 9.441, 20.383], [3.147, 0.037, 16.644], [5.773, 3.845, 12.32], [1.903, 6.816, 18.316], [4.692, -0.312, 15.34], [1.134, 0.456, 13.844], [7.372, 8.916, 14.553], [4.211, 4.891, 12.725], [9.501, 8.35, 16.523], [1.939, 1.12, 15.586], [0.763, 8.765, 15.968], [10.102, 10.225, 12.61], [3.26, 8.542, 15.018], [2.729, 6.278, 12.94], [1.39, 4.323, 17.752], [5.716, 8.406, 15.465], [5.139, 8.464, 18.048], [2.764, 9.157, 12.698], [2.041, 7.665, 13.861], [7.552, 2.073, 13.0], [4.1, 6.58, 16.668], [0.387, 8.192, 12.766], [6.913, 1.873, 17.497], [9.746, 9.348, 18.251], [5.165, 6.435, 12.076], [4.084, 4.608, 14.536]]}, "run_times": ["melt and quench of 2 cells with the learned potential PET-MAD, 64 runs (169 atoms): 2,224 to 4,476 s each on 4 vCPUs (AMD EPYC, Intel Xeon).", "r²SCAN relaxation, 128 runs (169 atoms): 119 to 1,225 s each on 16 vCPUs (AMD EPYC, Intel Xeon).", "HSE06 single point, 4 runs (169 atoms): 440 to 830 s each on 16 vCPUs (AMD EPYC, Intel Xeon)."]}